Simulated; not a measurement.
{"formula": "V2Ni5Ru", "space_group": "Pbam", "property": "orbital make-up of the electronic states", "method": {"name": "r²SCAN, with Löwdin's projections of the states", "program": "our DFT code", "known_error": "In our tests on 61 crystals, our DFT code and VASP agreed within 0.05 eV on a centre and 1 point on a share nine times in ten, but another choice of orbitals often changes a share by 10 to 60% of itself, and typically moves a centre by 0.1 eV, or by 0.3 for an early metal's d and 0.7 for a metal's p."}, "notes": ["Our DFT code projects the states on free atoms' orbitals, made orthogonal by Löwdin's method, and our own script averages over energy, so counts and shares are approximate.", "A shell's centre is the mean energy of the middle 80% of its filled states, over all its element's atoms, and its marks are the means around their 10% and 90% points. Its count includes its share of the bonds, so a formally empty shell has one too.", "Energies are from the Fermi level, and states are counted down to −12 eV, or −17 for V 3d. A shell may have gaps between its marks, so its centre is a mean and needn't be a level. Weight in a distant band can pull a mark far out, and the centre too.", "Densities of states are of both spins, and are converged to about 5%, except beside narrow peaks and in dips. Those at the Fermi level are averaged over about 0.1 eV, so beside a steep edge they take in its tail.", "The rest of the states lies in shells that aren't named, such as most elements' outer s, or in no orbital, as between the atoms. Most metals' empty p shells aren't projected on, so their neighbours' counts and shares take in part of that weight."], "structure": {"cell": {"a": 5.091, "b": 10.136, "c": 3.508}, "sites": [["V", "4g", 0.2418, 0.3755, 0], ["Ni", "2b", 0, 0, 0.5], ["Ni", "4g", 0.2335, 0.1302, 0], ["Ni", "4h", 0.0214, 0.7526, 0.5], ["Ru", "2d", 0, 0.5, 0.5]], "relaxed_in": "r²SCAN", "starting_structure": "a calculated one from the Alexandria database"}, "values": {"filled_shells": {"V 3d": {"electrons_per_atom": 3.9, "centre_eV": -2.95, "lower_mark_eV": -5.1, "upper_mark_eV": -0.9}, "Ni 3d": {"electrons_per_atom": 8.8, "centre_eV": -2.48, "lower_mark_eV": -4.3, "upper_mark_eV": -1.0}, "Ru 4d": {"electrons_per_atom": 7.4, "centre_eV": -3.45, "lower_mark_eV": -5.4, "upper_mark_eV": -1.0}}, "states_at_the_fermi_level_per_eV_per_atom": 0.41, "mean_states_per_eV_per_atom_in_ranges_from_the_fermi_level": {"−1.5 to 0 eV": 1.08, "−0.3 to 0 eV": 0.34, "0 to 0.3 eV": 1.44, "0 to 1.5 eV": 1.34}, "shares_at_the_fermi_level_percent": {"V 3d": 52, "Ni 3d": 37, "Ru 4d": 4, "the rest": 7}, "states_at_the_fermi_level_per_eV_per_atom_of_its_element": {"V 3d": 0.85, "Ni 3d": 0.24, "Ru 4d": 0.15}}, "ground_state": {"method": "r²SCAN", "program": "our DFT code", "energy_above_hull_meV_per_atom": 14, "magnetic_order": "none"}, "notes_on_the_results": {"notes": ["Within 1.5 eV of the Fermi level the density of states, per eV and atom and averaged over about 0.1 eV, is highest (2.07) at +0.30 eV. It stays above half of that from +0.08 to +1.38 eV. Within 1.5 eV of the Fermi level it is lowest (0.28) at −0.10 eV."]}, "run_times": {"this_property": ["Our DFT code, r²SCAN single point with density of states (16 atoms, 280 k-points, 1,729-point k-mesh for the density of states): 1.9 min on 16 vCPUs (Intel Xeon)."]}}